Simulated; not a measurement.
{"material": "Ti₂Ga on GaN(0001)", "family": "contacts to nitride semiconductors", "design": {"semiconductor": "GaN", "face": "(0001)", "contact": "Ti2Ga"}, "name": "Ti₂Ga on GaN(0001)", "semiconductor": "GaN", "semiconductor_face": "(0001)", "contact": "Ti2Ga", "contact_structure": "relaxed from COD 1522382", "contact_space_group": "P6_3/mmc", "spin": "none, so any magnetic order is left out", "terminating_element": null, "segregated_element": null, "method": "Periodic cells of alternating semiconductor and contact, each with two interfaces and its own orientation of the contact, which takes the strain. The learned potential PET-MAD chose each cell's endings and arrangement. Our DFT code then relaxed all but the semiconductor's middle in r²SCAN (PAW, 480 eV). A barrier joins r²SCAN's Fermi level to the bulk's HSE06 band edges through the electrostatic potential in that middle, with spin–orbit coupling in the valence edge. It is the named face's, and the interface energy is the mean of that face's and the opposite one's. The interface energy is against the bulk semiconductor and the strained contact, whose strain energy is the learned potential's, at the chemical potentials given, which are in the middle of any range that is left free, and against the pure element for any added atoms. That with no reservoir has each cell at the potentials that favour it least, of those that the two crystals allow. A relaxation has settled once its forces are under 0.12 eV/Å and the next step promises under 0.03 eV, or once they are under 0.35 eV/Å and two steps have gained under 0.03 eV.", "check_against_measurements": {"summary": "This method failed its comparison with measurements on such contacts. Against published electron barriers of 13 contacts on GaN and AlN, it was 1.16 eV off (root mean square), though studies of n-type and p-type layers differ by more than that among themselves. Within one study, the difference between two contacts was 1.00 eV off, which is worse than the 0.42 eV of predicting none. AlGaN₂, BN, most compounds and interface energies are unchecked. That comparison came before the search was made to favour stoichiometric faces, and a rerun of most of its cases was still worse than predicting none. The calculated gaps of GaN and AlN are 3.15 and 5.61 eV, against a measured 3.43 (Liu et al., MRS Proceedings) and 6.02 (Physical Review B 82, 075208, 2010). So these values are this method's, and aren't known to be a real contact's.", "properties": {}}, "notes": ["on this polar face the barrier is rough, as the potential's slope in the semiconductor's middle is followed in a straight line to the face", "every interface is clean and at 0 K; the search lets the outer 3 to 4 Å of each crystal mix, which for a reactive metal can take up most or all of the contact, as that may be only 11 Å thick", "the search is short and can miss the lowest arrangement, and the barriers have no image lowering or band bending", "the k-mesh is shifted to leave out the zone's centre, so states at a band's very edge aren't sampled; a negative barrier means that the Fermi level lies in the band, and its size is rough", "VASP supplied the band edges' small steps from the k-mesh to the true extrema, and the spin–orbit shift", "in choosing the cells, any more or less N than a stoichiometric face has was priced at whichever end of the semiconductor's range of chemical potentials favours it least", "the search could add or remove outer atoms, so the element that meets the contact needn't be the one that usually ends this face"], "caution": "Some of these results are doubtful; see the notes after them.", "electron_barrier_eV": 0.81, "hole_barrier_eV": 2.34, "hse06_band_gap_eV": 3.15, "interface_energy_J_per_m2": -0.71, "interface_energy_with_no_reservoir_J_per_m2": 0.17, "values_are": "means over the cells", "cells_without_a_result": 0, "barrier_standard_error_eV": 0.19, "barrier_standard_error_is": "from the 0.27 eV by which such a contact's cells usually scatter", "chemical_potentials_against_the_elements_eV": {"Ga": -0.65, "N": -0.65, "Ti": -0.37}, "cells": [{"contact_face": "(10-10)", "contact_strains_percent": [1.2, -5.6], "area_angstrom2": 70.4, "formula": "Ga88N74Ti47", "electron_barrier_eV": 0.64, "hole_barrier_eV": 2.52, "interface_energy_J_per_m2": -0.61, "rough_electron_barrier_at_the_opposite_face_eV": 0.57, "k_mesh": [6, 2, 1], "largest_force_eV_per_angstrom": 0.099, "relaxation_settled": true, "thickest_mixed_layer_angstrom": 2.3, "contact_atoms": 70, "contact_atoms_over_3.6_angstrom_from_the_semiconductors": 37, "structure_from_the_learned_potential": {"lattice_angstrom": [[0.0, 5.523, 0.0], [-12.754, 0.0, 0.0], [4.691, 1.252, 38.53]], "species": ["Ti", "Ti", "Ti", "Ti", "Ti", "Ti", "Ga", "Ga", "Ga", "N", "N", "Ti", "Ti", "Ti", "Ga", "Ga", "Ti", "Ti", "N", "N", "N", "N", "N", "N", "N", "N", "Ga", "Ga", "Ga", "Ga", "Ga", "Ga", "Ga", "Ga", "N", "N", "N", "N", "N", "N", "N", "N", "Ga", "Ga", "Ga", "Ga", "Ga", "Ga", "Ga", "Ga", "N", "N", "N", "N", "N", "N", "N", "N", "Ga", "Ga", "Ga", "Ga", "Ga", "Ga", "Ga", "Ga", "N", "N", "N", "N", "N", "N", "N", "N", "Ga", "Ga", "Ga", "Ga", "Ga", "Ga", "Ga", "Ga", "N", "N", "N", "N", "N", "N", "N", "N", "Ga", "Ga", "Ga", "Ga", "Ga", "Ga", "Ga", "Ga", "N", "N", "N", "N", "N", "N", "N", "N", "Ga", "Ga", "Ga", "Ga", "Ga", "Ga", "Ga", "Ga", "N", "N", "N", "N", "N", "N", "N", "N", "Ga", "Ga", "Ga", "Ga", "Ga", "Ga", "Ga", "Ga", "Ga", "N", "N", "N", "N", "N", "Ga", "Ga", "Ga", "N", "Ga", "Ga", "Ga", "N", "Ga", "N", "N", "N", "N", "N", "N", "Ti", "N", "Ti", "Ti", "Ti", "N", "Ti", "Ti", "Ti", "Ti", "N", "Ga", "Ti", "Ga", "Ga", "Ga", "Ti", "Ti", "Ga", "Ti", "Ga", "Ga", "Ti", "Ti", "Ti", "Ti", "Ti", "Ti", "Ga", "Ga", "Ga", "Ti", "Ti", "Ti", "Ti", "Ti", "Ti", "Ga", "Ga", "Ga", "Ti", "Ti", "Ti", "Ti", "Ti", "Ti", "Ga", "Ga", "Ga", "Ti", "Ti", "Ti", "Ti", "Ti", "Ti", "Ga", "Ga", "Ga"], "cartesian_positions_angstrom": [[-8.294, 1.563, -15.148], [-12.701, 4.212, -14.915], [-4.134, 4.3, -14.964], [-4.248, 1.506, -14.952], [-8.277, 4.317, -14.95], [-12.464, 1.541, -14.769], [-2.027, 2.743, -13.923], [-6.196, 2.993, -13.946], [-10.42, 3.184, -13.882], [-8.104, 0.412, -13.515], [-11.504, 1.382, -13.0], [-6.267, 0.128, -12.947], [-2.785, 0.136, -12.869], [-9.929, 0.203, -12.802], [-8.222, 2.84, -12.627], [-0.109, 5.445, -12.559], [-4.151, 2.912, -12.483], [-12.613, 2.764, -12.124], [-6.36, 0.029, -10.9], [-3.134, 5.487, -10.857], [-9.629, 0.014, -10.814], [-8.024, 2.767, -10.724], [-1.448, 2.724, -10.669], [-4.714, 2.767, -10.64], [-11.286, 2.778, -10.584], [-0.012, 5.515, -10.561], [-7.982, 4.657, -10.162], [-6.377, 1.856, -10.137], [-4.771, 4.663, -10.119], [-9.647, 1.859, -10.08], [-3.07, 1.8, -10.061], [-1.594, 4.546, -10.012], [-11.158, 4.602, -9.986], [-0.006, 1.759, -9.762], [-7.967, 4.625, -8.203], [-6.381, 1.849, -8.191], [-4.782, 4.63, -8.179], [-9.566, 1.844, -8.137], [-3.169, 1.827, -8.134], [-1.608, 4.588, -8.076], [-11.144, 4.607, -8.059], [-12.752, 1.818, -7.91], [-4.786, 2.771, -7.522], [-7.965, 2.781, -7.511], [-6.381, 0.016, -7.502], [-9.542, 0.014, -7.459], [-3.2, 5.522, -7.449], [-11.123, 2.767, -7.402], [-1.621, 2.761, -7.392], [-0.001, 5.473, -7.375], [-9.551, 0.004, -5.52], [-11.143, 2.762, -5.479], [-6.377, 0.005, -5.552], [-7.964, 2.77, -5.556], [-3.198, 0.0, -5.516], [-4.785, 2.766, -5.563], [-0.001, -0.018, -5.461], [-1.608, 2.76, -5.474], [-11.142, 4.604, -4.848], [0.003, 1.84, -4.853], [-7.961, 4.603, -4.871], [-9.544, 1.843, -4.86], [-4.792, 4.599, -4.873], [-6.375, 1.846, -4.882], [-1.607, 4.602, -4.843], [-3.207, 1.841, -4.859], [-11.16, 4.602, -2.917], [0.0, 1.841, -2.917], [-7.971, 4.602, -2.917], [-9.565, 1.841, -2.917], [-4.783, 4.602, -2.917], [-6.377, 1.841, -2.917], [-1.594, 4.602, -2.917], [-3.188, 1.841, -2.917], [-9.565, 0.0, -2.277], [-11.16, 2.761, -2.277], [-6.377, 0.0, -2.277], [-7.971, 2.761, -2.277], [-3.188, 0.0, -2.277], [-4.783, 2.761, -2.277], [0.0, 0.0, -2.277], [-1.594, 2.761, -2.277], [-9.565, 0.0, -0.32], [-11.16, 2.761, -0.32], [-6.377, 0.0, -0.32], [-7.971, 2.761, -0.32], [-3.188, 0.0, -0.32], [-4.783, 2.761, -0.32], [0.0, 0.0, -0.32], [-1.594, 2.761, -0.32], [-11.16, 4.602, 0.32], [0.0, 1.841, 0.32], [-7.971, 4.602, 0.32], [-9.565, 1.841, 0.32], [-4.783, 4.602, 0.32], [-6.377, 1.841, 0.32], [-1.594, 4.602, 0.32], [-3.188, 1.841, 0.32], [-11.16, 4.602, 2.277], [0.0, 1.841, 2.277], [-7.971, 4.602, 2.277], [-9.565, 1.841, 2.277], [-4.783, 4.602, 2.277], [-6.377, 1.841, 2.277], [-1.594, 4.602, 2.277], [-3.188, 1.841, 2.277], [-9.565, 0.0, 2.917], [-11.16, 2.761, 2.917], [-6.377, 0.0, 2.917], [-7.971, 2.761, 2.917], [-3.188, 0.0, 2.917], [-4.783, 2.761, 2.917], [0.0, 0.0, 2.917], [-1.594, 2.761, 2.917], [-9.563, -0.003, 4.876], [-11.146, 2.762, 4.896], [-6.389, -0.008, 4.886], [-7.985, 2.767, 4.879], [-3.192, 0.003, 4.884], [-4.783, 2.762, 4.897], [0.006, -0.005, 4.888], [-1.596, 2.762, 4.893], [-11.139, 4.608, 5.512], [0.012, 1.842, 5.482], [-7.992, 4.599, 5.523], [-9.554, 1.818, 5.522], [-4.79, 4.614, 5.484], [-6.4, 1.841, 5.469], [-1.595, 4.61, 5.481], [-3.188, 1.839, 5.494], [-3.188, 5.503, 8.094], [-1.612, 4.614, 7.461], [-6.412, 1.842, 7.419], [-9.54, 1.799, 7.496], [-7.991, 4.595, 7.497], [-12.745, 1.839, 7.456], [-9.553, 5.522, 8.354], [-4.843, 2.761, 7.985], [-1.567, 2.78, 8.033], [-3.189, 1.83, 7.515], [-6.413, 0.026, 8.048], [-11.118, 2.754, 8.022], [0.005, -0.009, 8.049], [-4.784, 4.626, 7.48], [-7.975, 2.755, 8.113], [-11.141, 4.612, 7.488], [-4.927, 2.751, 9.921], [-1.55, 2.825, 10.008], [-0.044, -0.005, 10.006], [-11.11, 2.726, 9.975], [-6.434, 0.096, 10.0], [-3.253, 1.942, 10.436], [-7.913, 2.753, 10.103], [-4.933, 4.564, 10.657], [-11.117, 4.577, 10.728], [0.07, 1.852, 10.647], [-3.2, -0.011, 10.269], [-1.526, 4.568, 10.921], [-6.36, 1.799, 10.995], [-8.008, 4.614, 10.815], [-9.51, 2.179, 11.1], [-9.564, 3.971, 11.85], [-3.672, 3.187, 12.726], [-3.624, 0.405, 12.668], [-12.408, 3.444, 12.865], [-12.018, 0.653, 12.925], [-7.927, 0.813, 12.965], [-9.907, 4.291, 13.698], [-5.951, 4.439, 13.653], [-5.702, 1.605, 14.027], [-1.659, 4.415, 14.094], [-1.556, 1.548, 14.099], [-10.01, 1.528, 14.254], [-3.749, 0.057, 15.463], [-7.932, -0.013, 15.501], [-12.117, -0.037, 15.497], [-3.682, 2.814, 15.434], [-7.883, 2.793, 15.33], [-12.186, 2.769, 15.48], [-1.56, 4.169, 16.735], [-5.824, 4.162, 16.502], [-10.003, 4.103, 16.561], [-1.548, 1.387, 16.76], [-5.851, 1.409, 16.763], [-9.991, 1.345, 16.829], [-3.769, 4.148, 18.062], [-7.885, 4.099, 18.042], [-12.109, 4.124, 18.051], [-3.698, 1.394, 18.183], [-7.898, 1.36, 18.29], [-12.164, 1.371, 18.196], [-5.828, 0.007, 19.469], [-10.009, -0.029, 19.397], [-1.543, 0.001, 19.407], [-5.825, 2.742, 19.507], [-10.013, 2.749, 19.454], [-1.541, 2.764, 19.419], [-3.689, 4.141, 20.67], [-7.924, 4.132, 20.699], [-12.149, 4.14, 20.646], [-3.691, 1.371, 20.844], [-8.017, 1.353, 20.984], [-12.05, 1.369, 20.868], [-5.807, 4.176, 22.085], [-10.057, 4.203, 22.048], [-1.533, 4.178, 21.986], [-5.796, 1.381, 22.387], [-10.064, 1.472, 22.637], [-1.517, 1.396, 22.2]]}, "structure_relaxed_in_r2scan": {"lattice_angstrom": [[0.0, 5.523, 0.0], [-12.754, 0.0, 0.0], [4.585, 1.395, 38.426]], "species": ["Ti", "Ti", "Ti", "Ti", "Ti", "Ti", "Ga", "Ga", "Ga", "N", "N", "Ti", "Ti", "Ti", "Ga", "Ga", "Ti", "Ti", "N", "N", "N", "N", "N", "N", "N", "N", "Ga", "Ga", "Ga", "Ga", "Ga", "Ga", "Ga", "Ga", "N", "N", "N", "N", "N", "N", "N", "N", "Ga", "Ga", "Ga", "Ga", "Ga", "Ga", "Ga", "Ga", "N", "N", "N", "N", "N", "N", "N", "N", "Ga", "Ga", "Ga", "Ga", "Ga", "Ga", "Ga", "Ga", "N", "N", "N", "N", "N", "N", "N", "N", "Ga", "Ga", "Ga", "Ga", "Ga", "Ga", "Ga", "Ga", "N", "N", "N", "N", "N", "N", "N", "N", "Ga", "Ga", "Ga", "Ga", "Ga", "Ga", "Ga", "Ga", "N", "N", "N", "N", "N", "N", "N", "N", "Ga", "Ga", "Ga", "Ga", "Ga", "Ga", "Ga", "Ga", "N", "N", "N", "N", "N", "N", "N", "N", "Ga", "Ga", "Ga", "Ga", "Ga", "Ga", "Ga", "Ga", "Ga", "N", "N", "N", "N", "N", "Ga", "Ga", "Ga", "N", "Ga", "Ga", "Ga", "N", "Ga", "N", "N", "N", "N", "N", "N", "Ti", "N", "Ti", "Ti", "Ti", "N", "Ti", "Ti", "Ti", "Ti", "N", "Ga", "Ti", "Ga", "Ga", "Ga", "Ti", "Ti", "Ga", "Ti", "Ga", "Ga", "Ti", "Ti", "Ti", "Ti", "Ti", "Ti", "Ga", "Ga", "Ga", "Ti", "Ti", "Ti", "Ti", "Ti", "Ti", "Ga", "Ga", "Ga", "Ti", "Ti", "Ti", "Ti", "Ti", "Ti", "Ga", "Ga", "Ga", "Ti", "Ti", "Ti", "Ti", "Ti", "Ti", "Ga", "Ga", "Ga"], "cartesian_positions_angstrom": [[-8.335, 1.519, -15.034], [-12.656, 4.201, -14.863], [-4.188, 4.282, -14.912], [-4.214, 1.442, -14.903], [-8.314, 4.245, -14.98], [-12.545, 1.524, -14.753], [-2.025, 2.814, -13.834], [-6.234, 2.885, -13.907], [-10.434, 3.058, -13.834], [-8.102, 0.135, -13.524], [-11.503, 1.434, -12.934], [-6.265, 0.083, -13.0], [-2.836, 0.088, -12.857], [-9.969, 0.153, -12.846], [-8.277, 2.773, -12.596], [-0.089, 5.499, -12.538], [-4.205, 2.869, -12.496], [-12.617, 2.81, -12.17], [-6.372, 0.026, -10.896], [-3.131, 5.497, -10.824], [-9.631, 0.023, -10.813], [-8.033, 2.782, -10.699], [-1.449, 2.723, -10.608], [-4.718, 2.76, -10.628], [-11.285, 2.778, -10.549], [-0.016, 5.52, -10.547], [-7.99, 4.671, -10.175], [-6.382, 1.854, -10.162], [-4.781, 4.663, -10.146], [-9.659, 1.861, -10.091], [-3.065, 1.808, -10.067], [-1.592, 4.545, -10.012], [-11.157, 4.602, -9.999], [-0.002, 1.769, -9.774], [-7.971, 4.629, -8.186], [-6.385, 1.843, -8.182], [-4.788, 4.623, -8.169], [-9.571, 1.842, -8.119], [-3.174, 1.825, -8.112], [-1.609, 4.594, -8.053], [-11.147, 4.612, -8.043], [-12.751, 1.818, -7.896], [-4.791, 2.766, -7.537], [-7.968, 2.779, -7.53], [-6.382, 0.013, -7.511], [-9.545, 0.013, -7.463], [-3.206, 5.518, -7.455], [-11.128, 2.768, -7.415], [-1.619, 2.759, -7.405], [-0.003, 5.479, -7.382], [-9.552, 0.005, -5.508], [-11.145, 2.762, -5.474], [-6.379, 0.006, -5.543], [-7.966, 2.769, -5.553], [-3.201, -0.002, -5.505], [-4.787, 2.766, -5.555], [-0.001, -0.019, -5.452], [-1.609, 2.759, -5.47], [-11.143, 4.603, -4.856], [0.002, 1.84, -4.863], [-7.962, 4.602, -4.88], [-9.546, 1.845, -4.869], [-4.795, 4.599, -4.882], [-6.377, 1.847, -4.892], [-1.609, 4.601, -4.852], [-3.208, 1.841, -4.869], [-11.16, 4.602, -2.917], [0.0, 1.841, -2.917], [-7.971, 4.602, -2.917], [-9.565, 1.841, -2.917], [-4.783, 4.602, -2.917], [-6.377, 1.841, -2.917], [-1.594, 4.602, -2.917], [-3.188, 1.841, -2.917], [-9.565, 0.0, -2.277], [-11.16, 2.761, -2.277], [-6.377, 0.0, -2.277], [-7.971, 2.761, -2.277], [-3.188, 0.0, -2.277], [-4.783, 2.761, -2.277], [0.0, 0.0, -2.277], [-1.594, 2.761, -2.277], [-9.565, 0.0, -0.32], [-11.16, 2.761, -0.32], [-6.377, 0.0, -0.32], [-7.971, 2.761, -0.32], [-3.188, 0.0, -0.32], [-4.783, 2.761, -0.32], [0.0, 0.0, -0.32], [-1.594, 2.761, -0.32], [-11.16, 4.602, 0.32], [0.0, 1.841, 0.32], [-7.971, 4.602, 0.32], [-9.565, 1.841, 0.32], [-4.783, 4.602, 0.32], [-6.377, 1.841, 0.32], [-1.594, 4.602, 0.32], [-3.188, 1.841, 0.32], [-11.16, 4.602, 2.277], [0.0, 1.841, 2.277], [-7.971, 4.602, 2.277], [-9.565, 1.841, 2.277], [-4.783, 4.602, 2.277], [-6.377, 1.841, 2.277], [-1.594, 4.602, 2.277], [-3.188, 1.841, 2.277], [-9.565, 0.0, 2.917], [-11.16, 2.761, 2.917], [-6.377, 0.0, 2.917], [-7.971, 2.761, 2.917], [-3.188, 0.0, 2.917], [-4.783, 2.761, 2.917], [0.0, 0.0, 2.917], [-1.594, 2.761, 2.917], [-9.557, -0.003, 4.865], [-11.142, 2.753, 4.878], [-6.389, -0.003, 4.872], [-7.978, 2.764, 4.866], [-3.19, -0.002, 4.865], [-4.783, 2.762, 4.873], [0.014, -0.005, 4.866], [-1.589, 2.754, 4.865], [-11.133, 4.601, 5.521], [0.015, 1.838, 5.496], [-7.987, 4.596, 5.547], [-9.545, 1.818, 5.543], [-4.792, 4.61, 5.5], [-6.395, 1.844, 5.495], [-1.588, 4.602, 5.477], [-3.187, 1.838, 5.495], [-3.169, 5.506, 8.08], [-1.595, 4.598, 7.418], [-6.395, 1.848, 7.438], [-9.522, 1.81, 7.5], [-7.986, 4.598, 7.5], [-12.745, 1.837, 7.456], [-9.563, 5.513, 8.371], [-4.816, 2.761, 8.036], [-1.582, 2.774, 8.055], [-3.187, 1.837, 7.46], [-6.407, 0.024, 8.084], [-11.11, 2.746, 8.046], [0.008, -0.025, 8.048], [-4.784, 4.621, 7.46], [-7.96, 2.765, 8.165], [-11.141, 4.594, 7.468], [-4.848, 2.765, 9.967], [-1.565, 2.811, 10.02], [-0.054, -0.008, 9.991], [-11.096, 2.731, 9.998], [-6.391, 0.12, 10.025], [-3.252, 1.888, 10.586], [-7.877, 2.788, 10.151], [-4.846, 4.631, 10.685], [-11.19, 4.568, 10.785], [0.06, 1.848, 10.625], [-3.129, -0.036, 10.067], [-1.561, 4.564, 10.916], [-6.269, 1.83, 11.084], [-7.842, 4.629, 10.956], [-9.464, 2.291, 11.14], [-9.571, 4.085, 11.814], [-3.707, 3.421, 12.802], [-3.873, 0.64, 12.857], [-12.449, 3.267, 12.851], [-12.258, 0.486, 12.918], [-8.046, 0.942, 12.988], [-10.055, 4.38, 13.652], [-6.113, 4.561, 13.558], [-5.907, 1.733, 14.127], [-1.62, 4.504, 14.11], [-1.624, 1.666, 14.067], [-10.227, 1.635, 14.118], [-3.845, 0.147, 15.424], [-8.075, 0.104, 15.503], [-12.222, 0.143, 15.574], [-3.768, 2.903, 15.451], [-8.071, 2.922, 15.377], [-12.287, 2.956, 15.506], [-1.692, 4.311, 16.74], [-5.936, 4.253, 16.41], [-10.127, 4.253, 16.596], [-1.662, 1.526, 16.726], [-5.971, 1.484, 16.769], [-10.109, 1.504, 16.754], [-3.929, 4.28, 18.037], [-7.956, 4.262, 18.015], [-12.246, 4.26, 18.073], [-3.805, 1.513, 18.153], [-8.039, 1.5, 18.255], [-12.275, 1.515, 18.17], [-5.929, 0.162, 19.459], [-10.148, 0.107, 19.407], [-1.659, 0.135, 19.394], [-5.937, 2.851, 19.46], [-10.14, 2.908, 19.424], [-1.66, 2.893, 19.396], [-3.805, 4.27, 20.648], [-8.046, 4.278, 20.627], [-12.258, 4.281, 20.658], [-3.798, 1.509, 20.786], [-8.127, 1.509, 20.915], [-12.196, 1.516, 20.788], [-5.948, 4.243, 22.03], [-10.137, 4.261, 22.024], [-1.652, 4.271, 21.952], [-5.925, 1.495, 22.313], [-10.182, 1.519, 22.556], [-1.637, 1.512, 22.184]]}}, {"contact_face": "(10-10)", "contact_strains_percent": [6.2, 1.2], "area_angstrom2": 52.8, "formula": "Ga63N57Ti33", "electron_barrier_eV": 0.98, "hole_barrier_eV": 2.17, "interface_energy_J_per_m2": -0.8, "rough_electron_barrier_at_the_opposite_face_eV": 0.67, "depth_of_the_deepest_atom_whose_bonding_differs_from_the_bulks_angstrom": 5.2, "k_mesh": [6, 4, 1], "largest_force_eV_per_angstrom": 0.109, "relaxation_settled": true, "thickest_mixed_layer_angstrom": 1.3, "contact_atoms": 48, "contact_atoms_over_3.6_angstrom_from_the_semiconductors": 23, "structure_from_the_learned_potential": {"lattice_angstrom": [[0.0, 5.523, 0.0], [-9.565, 0.0, 0.0], [1.258, 0.652, 37.65]], "species": ["Ti", "Ti", "Ti", "Ti", "Ga", "Ga", "N", "N", "Ti", "Ti", "Ti", "Ga", "Ti", "N", "N", "N", "N", "N", "N", "Ga", "Ga", "Ga", "Ga", "Ga", "Ga", "N", "N", "N", "N", "N", "N", "Ga", "Ga", "Ga", "Ga", "Ga", "Ga", "N", "N", "N", "N", "N", "N", "Ga", "Ga", "Ga", "Ga", "Ga", "Ga", "N", "N", "N", "N", "N", "N", "Ga", "Ga", "Ga", "Ga", "Ga", "Ga", "N", "N", "N", "N", "N", "N", "Ga", "Ga", "Ga", "Ga", "Ga", "Ga", "N", "N", "N", "N", "N", "N", "Ga", "Ga", "Ga", "Ga", "Ga", "Ga", "N", "N", "N", "N", "N", "N", "Ga", "Ga", "Ga", "Ga", "Ga", "Ga", "Ga", "N", "N", "N", "N", "Ga", "Ga", "Ga", "N", "Ga", "Ga", "N", "N", "N", "Ti", "N", "N", "Ti", "N", "Ti", "Ti", "N", "Ti", "Ti", "N", "Ga", "Ti", "Ga", "Ti", "Ga", "Ti", "Ga", "Ti", "Ti", "Ti", "Ti", "Ti", "Ti", "Ga", "Ga", "Ga", "Ga", "Ti", "Ti", "Ti", "Ti", "Ti", "Ti", "Ti", "Ti", "Ga", "Ga", "Ga", "Ga", "Ti", "Ti"], "cartesian_positions_angstrom": [[-3.097, 1.375, -15.18], [-7.854, 1.31, -14.825], [-8.028, 4.208, -14.718], [-3.112, 4.144, -14.724], [-0.831, 0.118, -13.854], [-5.577, 5.389, -13.636], [-3.123, 2.411, -13.445], [-9.138, 4.062, -13.016], [-1.178, 2.852, -12.876], [-4.971, 2.724, -12.891], [-3.19, 0.459, -12.638], [-7.795, 2.62, -12.541], [-8.147, 5.499, -12.113], [-1.53, 2.769, -10.854], [-4.814, 2.742, -10.868], [-3.184, 0.029, -10.734], [-6.546, 5.492, -10.697], [-9.448, 5.529, -10.593], [-7.936, 2.754, -10.572], [-4.861, 4.62, -10.198], [-1.543, 4.622, -10.139], [-3.168, 1.919, -10.118], [0.005, 1.846, -10.009], [-6.354, 1.79, -10.026], [-7.954, 4.517, -9.764], [-4.794, 4.604, -8.212], [-1.592, 4.605, -8.176], [-3.181, 1.871, -8.184], [-0.008, 1.848, -8.079], [-6.355, 1.83, -8.091], [-7.968, 4.58, -7.916], [-3.196, 0.008, -7.54], [-4.768, 2.784, -7.485], [-1.602, 2.784, -7.466], [-0.038, 0.005, -7.423], [-6.332, 5.521, -7.421], [-7.961, 2.71, -7.386], [-6.359, 0.0, -5.492], [-7.967, 2.743, -5.469], [-3.191, 0.005, -5.57], [-4.774, 2.77, -5.537], [-0.014, 0.001, -5.492], [-1.601, 2.768, -5.525], [-7.97, 4.603, -4.863], [-0.012, 1.842, -4.853], [-4.766, 4.604, -4.864], [-6.359, 1.842, -4.853], [-1.609, 4.606, -4.866], [-3.189, 1.837, -4.876], [-7.971, 4.602, -2.917], [0.0, 1.841, -2.917], [-4.783, 4.602, -2.917], [-6.377, 1.841, -2.917], [-1.594, 4.602, -2.917], [-3.188, 1.841, -2.917], [-6.377, 0.0, -2.277], [-7.971, 2.761, -2.277], [-3.188, 0.0, -2.277], [-4.783, 2.761, -2.277], [0.0, 0.0, -2.277], [-1.594, 2.761, -2.277], [-6.377, 0.0, -0.32], [-7.971, 2.761, -0.32], [-3.188, 0.0, -0.32], [-4.783, 2.761, -0.32], [0.0, 0.0, -0.32], [-1.594, 2.761, -0.32], [-7.971, 4.602, 0.32], [0.0, 1.841, 0.32], [-4.783, 4.602, 0.32], [-6.377, 1.841, 0.32], [-1.594, 4.602, 0.32], [-3.188, 1.841, 0.32], [-7.971, 4.602, 2.277], [0.0, 1.841, 2.277], [-4.783, 4.602, 2.277], [-6.377, 1.841, 2.277], [-1.594, 4.602, 2.277], [-3.188, 1.841, 2.277], [-6.377, 0.0, 2.917], [-7.971, 2.761, 2.917], [-3.188, 0.0, 2.917], [-4.783, 2.761, 2.917], [0.0, 0.0, 2.917], [-1.594, 2.761, 2.917], [-6.389, -0.069, 4.815], [-7.969, 2.746, 4.888], [-3.179, 0.027, 4.905], [-4.796, 2.747, 4.882], [-0.003, 0.021, 4.92], [-1.588, 2.79, 4.911], [-7.979, 4.578, 5.502], [0.008, 1.872, 5.543], [-4.78, 4.593, 5.46], [-6.386, 1.776, 5.53], [-1.594, 4.632, 5.546], [-3.194, 1.882, 5.519], [-1.591, 2.847, 8.178], [-4.828, 4.754, 7.426], [-3.203, 1.997, 7.509], [-9.546, 1.968, 7.552], [-7.937, 4.706, 7.506], [-6.386, 0.405, 7.633], [-3.261, 0.145, 8.079], [-4.737, 3.01, 8.211], [-1.599, 4.704, 7.588], [-9.512, 0.115, 8.13], [-8.019, 2.939, 8.312], [-6.344, 2.039, 8.694], [-3.274, 0.269, 10.009], [-4.479, 3.318, 10.122], [-1.678, 4.831, 10.547], [-9.504, 5.634, 10.085], [-8.278, 2.903, 10.29], [-6.248, 2.611, 10.689], [-1.592, 2.864, 10.406], [-3.36, 1.999, 10.904], [-0.016, 1.808, 11.086], [-6.467, 4.462, 11.42], [-4.579, 4.887, 11.376], [-8.349, 4.536, 11.316], [-5.212, 1.336, 11.846], [-6.928, 0.742, 12.827], [-1.768, 3.356, 12.803], [-2.107, 0.571, 12.928], [-4.485, 1.467, 13.675], [-8.866, 3.25, 13.797], [-9.244, 0.488, 13.853], [-4.153, 4.118, 13.966], [-1.849, 2.037, 15.235], [-6.768, 1.945, 15.331], [-1.83, 4.792, 15.329], [-6.673, 4.758, 15.148], [-9.049, 3.363, 16.406], [-4.291, 3.306, 16.466], [-9.048, 0.598, 16.464], [-4.306, 0.603, 16.33], [-1.886, 3.375, 17.697], [-6.668, 3.384, 17.712], [-1.91, 0.638, 17.679], [-6.664, 0.592, 17.729], [-4.265, 2.018, 19.008], [-9.067, 2.039, 18.939], [-4.271, 4.776, 18.944], [-9.083, 4.73, 18.914], [-1.899, 3.439, 20.273], [-6.654, 3.411, 20.33], [-1.901, 0.612, 20.225], [-6.599, 0.653, 20.321], [-4.297, 3.44, 21.645], [-9.036, 3.404, 21.571], [-4.246, 0.67, 21.428], [-9.028, 0.623, 21.241]]}, "structure_relaxed_in_r2scan": {"lattice_angstrom": [[0.0, 5.523, 0.0], [-9.565, 0.0, 0.0], [1.304, 0.68, 37.666]], "species": ["Ti", "Ti", "Ti", "Ti", "Ga", "Ga", "N", "N", "Ti", "Ti", "Ti", "Ga", "Ti", "N", "N", "N", "N", "N", "N", "Ga", "Ga", "Ga", "Ga", "Ga", "Ga", "N", "N", "N", "N", "N", "N", "Ga", "Ga", "Ga", "Ga", "Ga", "Ga", "N", "N", "N", "N", "N", "N", "Ga", "Ga", "Ga", "Ga", "Ga", "Ga", "N", "N", "N", "N", "N", "N", "Ga", "Ga", "Ga", "Ga", "Ga", "Ga", "N", "N", "N", "N", "N", "N", "Ga", "Ga", "Ga", "Ga", "Ga", "Ga", "N", "N", "N", "N", "N", "N", "Ga", "Ga", "Ga", "Ga", "Ga", "Ga", "N", "N", "N", "N", "N", "N", "Ga", "Ga", "Ga", "Ga", "Ga", "Ga", "Ga", "N", "N", "N", "N", "Ga", "Ga", "Ga", "N", "Ga", "Ga", "N", "N", "N", "Ti", "N", "N", "Ti", "N", "Ti", "Ti", "N", "Ti", "Ti", "N", "Ga", "Ti", "Ga", "Ti", "Ga", "Ti", "Ga", "Ti", "Ti", "Ti", "Ti", "Ti", "Ti", "Ga", "Ga", "Ga", "Ga", "Ti", "Ti", "Ti", "Ti", "Ti", "Ti", "Ti", "Ti", "Ga", "Ga", "Ga", "Ga", "Ti", "Ti"], "cartesian_positions_angstrom": [[-3.147, 1.346, -15.217], [-7.93, 1.264, -14.83], [-7.99, 4.207, -14.756], [-3.133, 4.145, -14.688], [-0.863, 0.08, -13.817], [-5.562, 5.516, -13.683], [-3.161, 2.378, -13.464], [-9.156, 4.042, -13.033], [-1.219, 2.859, -12.883], [-4.989, 2.788, -12.891], [-3.201, 0.464, -12.63], [-7.833, 2.622, -12.54], [-8.079, 5.463, -12.193], [-1.543, 2.767, -10.847], [-4.824, 2.747, -10.849], [-3.193, 0.037, -10.7], [-6.536, 5.488, -10.666], [-9.439, 5.521, -10.618], [-7.943, 2.758, -10.568], [-4.859, 4.621, -10.198], [-1.539, 4.631, -10.17], [-3.179, 1.923, -10.116], [0.007, 1.831, -10.04], [-6.364, 1.788, -10.037], [-7.966, 4.528, -9.788], [-4.793, 4.6, -8.184], [-1.589, 4.604, -8.171], [-3.184, 1.869, -8.163], [-0.01, 1.844, -8.08], [-6.358, 1.832, -8.08], [-7.972, 4.582, -7.918], [-3.193, 0.002, -7.545], [-4.772, 2.781, -7.482], [-1.6, 2.782, -7.476], [-0.037, 0.004, -7.435], [-6.338, 5.519, -7.43], [-7.966, 2.714, -7.403], [-6.362, -0.002, -5.489], [-7.969, 2.742, -5.471], [-3.189, 0.005, -5.561], [-4.776, 2.768, -5.524], [-0.014, 0.001, -5.491], [-1.599, 2.767, -5.521], [-7.971, 4.602, -4.87], [-0.011, 1.841, -4.859], [-4.767, 4.604, -4.87], [-6.362, 1.84, -4.859], [-1.609, 4.606, -4.871], [-3.188, 1.838, -4.881], [-7.971, 4.602, -2.917], [0.0, 1.841, -2.917], [-4.783, 4.602, -2.917], [-6.377, 1.841, -2.917], [-1.594, 4.602, -2.917], [-3.188, 1.841, -2.917], [-6.377, 0.0, -2.277], [-7.971, 2.761, -2.277], [-3.188, 0.0, -2.277], [-4.783, 2.761, -2.277], [0.0, 0.0, -2.277], [-1.594, 2.761, -2.277], [-6.377, 0.0, -0.32], [-7.971, 2.761, -0.32], [-3.188, 0.0, -0.32], [-4.783, 2.761, -0.32], [0.0, 0.0, -0.32], [-1.594, 2.761, -0.32], [-7.971, 4.602, 0.32], [0.0, 1.841, 0.32], [-4.783, 4.602, 0.32], [-6.377, 1.841, 0.32], [-1.594, 4.602, 0.32], [-3.188, 1.841, 0.32], [-7.971, 4.602, 2.277], [0.0, 1.841, 2.277], [-4.783, 4.602, 2.277], [-6.377, 1.841, 2.277], [-1.594, 4.602, 2.277], [-3.188, 1.841, 2.277], [-6.377, 0.0, 2.917], [-7.971, 2.761, 2.917], [-3.188, 0.0, 2.917], [-4.783, 2.761, 2.917], [0.0, 0.0, 2.917], [-1.594, 2.761, 2.917], [-6.388, -0.074, 4.792], [-7.975, 2.756, 4.87], [-3.18, 0.026, 4.898], [-4.792, 2.756, 4.866], [-0.005, 0.021, 4.914], [-1.591, 2.79, 4.903], [-7.969, 4.585, 5.509], [0.014, 1.878, 5.544], [-4.792, 4.6, 5.468], [-6.39, 1.772, 5.543], [-1.597, 4.631, 5.554], [-3.203, 1.886, 5.522], [-1.596, 2.833, 8.182], [-4.835, 4.751, 7.432], [-3.212, 1.997, 7.5], [-9.539, 1.967, 7.54], [-7.928, 4.696, 7.51], [-6.386, 0.455, 7.62], [-3.274, 0.149, 8.08], [-4.759, 2.997, 8.227], [-1.606, 4.706, 7.59], [-9.502, 0.113, 8.117], [-7.991, 2.92, 8.324], [-6.338, 2.019, 8.786], [-3.275, 0.292, 10.008], [-4.476, 3.335, 10.134], [-1.681, 4.818, 10.507], [-9.51, 5.65, 10.067], [-8.261, 2.906, 10.302], [-6.231, 2.653, 10.749], [-1.606, 2.85, 10.279], [-3.368, 2.028, 10.92], [-0.046, 1.837, 11.043], [-6.474, 4.532, 11.414], [-4.531, 4.947, 11.375], [-8.351, 4.56, 11.289], [-5.177, 1.362, 11.851], [-6.827, 0.639, 12.794], [-1.69, 3.405, 12.782], [-2.031, 0.591, 12.891], [-4.394, 1.412, 13.681], [-8.804, 3.312, 13.772], [-9.184, 0.562, 13.846], [-4.125, 4.096, 13.954], [-1.824, 2.045, 15.227], [-6.725, 1.956, 15.281], [-1.815, 4.808, 15.281], [-6.638, 4.765, 15.18], [-9.049, 3.368, 16.378], [-4.305, 3.296, 16.466], [-9.044, 0.61, 16.457], [-4.27, 0.588, 16.314], [-1.872, 3.384, 17.678], [-6.678, 3.373, 17.706], [-1.903, 0.653, 17.638], [-6.636, 0.612, 17.66], [-4.258, 1.996, 18.986], [-9.067, 2.044, 18.962], [-4.27, 4.767, 18.916], [-9.049, 4.731, 18.923], [-1.894, 3.425, 20.258], [-6.653, 3.381, 20.34], [-1.887, 0.59, 20.199], [-6.623, 0.626, 20.257], [-4.278, 3.375, 21.637], [-9.056, 3.417, 21.559], [-4.252, 0.569, 21.4], [-9.027, 0.63, 21.293]]}}], "notes_on_the_results": {"notes": ["in cell 2 one or more of the contact's atoms have at least four N neighbours, as in their nitride, which the mixed layer's thickness can miss; the barrier is that of this reacted interface", "in 1 of its 2 cells the two crystals have mixed, so the interface isn't abrupt: the barrier there is that of the mixed layer found, and not of the contact's own crystal and face, and the interface energy includes the heat of that reaction, as far as this thin cell and short search let it go", "the search could add or remove atoms at the chemical potentials given, as if from a reservoir, and the interface energy includes what that gained; had the two crystals been their only source, with pure elements left over, the same cells would give 0.17 J/m², or less if those elements reacted in turn"]}, "run_times": ["structure search with the learned potential PET-MAD, 3 runs (153 to 209 atoms): 714 to 1,225 s each on 16 vCPUs (AMD EPYC).", "r²SCAN relaxation in our DFT code, 2 runs (153 to 209 atoms): 205 to 557 s each on 16 vCPUs (AMD EPYC).", "r²SCAN single point in our DFT code (209 atoms): 1,552 s on 16 vCPUs (AMD EPYC).", "r²SCAN single point in our DFT code (153 atoms): 240 s on 16 vCPUs (AMD EPYC)."]}